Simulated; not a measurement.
{"formula": "Ti6IrBi", "space_group": "Pm-3", "property": "relaxed structure and formation energy", "method": {"name": "r²SCAN", "program": "our DFT code", "known_error": "On alloys and other crystals with few anions or none in our tests, it missed measured formation enthalpies by 0.05 eV per atom and volumes by 1.5% on average. Its competing phases and elements may have used one too. Put on one zero, their energies agreed within 0.13 meV per atom in nine of ten, but about one magnetic run in fifty ended in another state."}, "notes": ["A learned potential took the relaxation's first steps, and DFT finished it. No distortion of lower symmetry was looked for, except any that an order of spins or orbitals brings, so the crystal may be unstable against one.", "The values with spin–orbit coupling rest on a further run, with no atom moved and the spins started along c. All the others leave it out. In our tests on six compounds, our DFT code and VASP differed by 0.01 eV per atom on average in the coupling's effect on the formation energy.", "The hull is built from a list of measured and predicted phases of these elements, in the same method. Most of those were relaxed by a learned potential and then loosely by DFT, which in a few left the potential's cell as it was.", "In our tests the cohesive energies of 22 transition metals missed by 0.4 eV per atom on average, and a compound carries its elements' errors in proportion.", "Without spin–orbit coupling, which lowers free atoms of Tl, Pb, Bi and Po, the cohesive energy is too high.", "The states at the Fermi level are averaged over about 0.1 eV.", "The formation energy is relative to ω-Ti (lower in r²SCAN than its usual form), fcc Ir and rhombohedral Bi.", "Our list of phases has no other structure of this formula, so none was compared."], "caution": "Some of these results are doubtful; see the notes after them.", "structure": {"cell": {"a": 5.136}, "sites": [["Ti", "6f", 0.2341, 0, 0.5], ["Ir", "1a", 0, 0, 0], ["Bi", "1b", 0.5, 0.5, 0.5]], "relaxed_in": "r²SCAN", "before_relaxation": {"source": "a calculated one from the Open Quantum Materials Database", "space_group": "Pm-3", "cell": {"a": 5.133}, "sites": [["Ti", "6f", 0.2331, 0, 0.5], ["Ir", "1a", 0, 0, 0], ["Bi", "1b", 0.5, 0.5, 0.5]]}}, "values": {"formation_energy_eV_per_atom": -0.374, "energy_above_hull_meV_per_atom": 28, "cohesive_energy_eV_per_atom": 5.06, "band_gap_eV": 0.0, "states_at_fermi_level_per_eV_per_atom": 1.05, "unenhanced_sommerfeld_coefficient_mJ_per_K2_per_mol_of_atoms": 2.48, "density_g_per_cm3": 8.44, "volume_Å3_per_atom": 16.94, "magnetic_order": "antiferromagnetic", "kind_of_order_is_decided_in_this_method": false, "net_moment_μB_per_formula_unit": 0.0, "formation_energy_with_spin_orbit_eV_per_atom": -0.363, "band_gap_with_spin_orbit_eV": 0.0, "states_at_fermi_level_with_spin_orbit_per_eV_per_atom": 1.06, "dimensions_of_bonding": 3, "is_polar": false, "nearest_neighbours_Å": {"Ti–Ti": 2.4, "Ti–Ir": 2.84, "Ti–Bi": 2.91}, "neighbours": {"Ti": "10 Ti (1 at 2.40, 1 at 2.73 and 8 at 3.15 Å), 2 Ir at 2.84 Å and 2 Bi at 2.91 Å", "Ir": "12 Ti at 2.84 Å [distorted icosahedron]", "Bi": "12 Ti at 2.91 Å [icosahedron]"}, "lowest_mixture_of_other_formulas": [{"formula": "Ti3Bi", "space_group": "C2/m", "share_of_atoms": 0.5, "formation_energy_eV_per_atom": -0.189, "structure_is_from": "our own calculations"}, {"formula": "Ti3Ir", "space_group": "Pm-3n", "share_of_atoms": 0.5, "formation_energy_eV_per_atom": -0.614, "structure_is_from": "the Materials Project"}], "energy_above_that_mixture_meV_per_atom": 28}, "notes_on_the_results": {"notes": ["The relaxed crystal is itself among the listed phases, one from OQMD.", "The magnetic order is undecided, since the lowest states are too close to rank with confidence. Only some starts reach its moments, and DFT often gives such a metal moments that the real one lacks, so this one's may not be real."]}, "run_times": {"relaxation_and_ground_state": ["The learned potential PET-MAD, first guess at the structure, which DFT may not use (8 atoms): 10 s on 4 vCPUs (Intel Xeon).", "Our DFT code, r²SCAN single point, 17 runs (8 atoms): from 8 s (250 k-points, light settings) to 59 s (250 k-points, spin-polarised, light settings) on 4 vCPUs, summing to 6.5 min.", "Our DFT code, r²SCAN single point, 5 runs (16 atoms, spin-polarised): from 11 s (5×5×5 k-mesh, light settings) to 44 s (432 k-points) on 16 vCPUs (AMD EPYC), summing to 1.8 min.", "Our DFT code, r²SCAN relaxation, 3 runs (spin-polarised): from 11 s (8 atoms, 250 k-points, 5 steps) to 65 s (16 atoms, 432 k-points, 4 steps) on 16 vCPUs (AMD EPYC), summing to 89 s.", "Our DFT code, r²SCAN single point with band energies (16 atoms, 432 k-points, bands at 154 k-points, spin-polarised): 49 s on 16 vCPUs (AMD EPYC).", "Our DFT code, r²SCAN single point with density of states (16 atoms, 64 k-points, 512-point k-mesh for the density of states, spin-polarised): 26 s on 16 vCPUs (AMD EPYC).", "Our DFT code, r²SCAN+SOC single point with density of states (16 atoms, 64 k-points, 512-point k-mesh for the density of states): 6.0 min on 16 vCPUs (AMD EPYC).", "Together these used 3.2 vCPU-hours."]}}